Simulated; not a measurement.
{"material": "amorphous SiO₂/largely crystalline HfO₂ with an oxide layer of 50% Ca and 50% Dy", "family": "dipole layers between amorphous silica and largely crystalline hafnia", "design": {"dopant": "Ca", "codopant": "Dy", "share": 50}, "added_cations_1e14_per_cm2": {"Ca": 3.63, "Dy": 3.63}, "method": "Learned potentials made this structure. NEP89 quenched the two films, and PET-MAD relaxed them, and then, with every mass set to 25 u, melted the middle of the stack at 5000 K, held it at 3200 K for 4.5 ps, cooled it to 1400 K in 9 ps and then to 100 K, and relaxed it. r²SCAN in our DFT code at 500 eV (PAW, Γ point, dipole correction) then relaxed it for up to 12 steps, towards 0.12 eV/Å. Atoms tagged 0 stayed where the potentials put them, and those tagged 2 moved as one body. The undoped stacks' and crystalline oxides' values were calculated beforehand in our DFT code, with the same PAW files. A threshold shift is the vacuum step of a blank, which is the same stack with a layer of HfO₂, less this stack's. The learned potential is poor for open 4f shells, so it melted Y in place of Dy, and only the DFT relaxation tells the two apart. There Dy is trivalent, with its 4f electrons held in the core, so their levels are left out of the gap.", "check_against_measurements": "This method missed its check: for six elements, differences between mean shifts were 0.32 V off, where 0.25 was allowed and predicting no change gives 0.44. That supports a large change's direction, and not its size. The other quantities are unchecked. No measured shift was compared for Ca. Measured with Dy alone, in other stacks: about −0.25 V from a 1 nm cap, of which an unknown share reached the interface (Van Elshocht et al., Journal of Vacuum Science and Technology B 27, 209, 2009).", "limits": "There is no silicon channel, gate metal or fixed charge, and the layer was put at the interface by hand. The potentials have no explicit long-range electrostatics. PET-MAD's energies favour large dipoles more than r²SCAN's do, so it probably exaggerates differences between layers. The slab's free faces can set its gap. The melt's height is fixed by an assumed volume for each oxide, which the added thickness mostly repeats.", "note": "This is one small glass. Its step scatters from glass to glass by 0.6 to 1.2 V, depending on the layer, so only the mean of many is a prediction. A state's shares are as our DFT code divides it among the atoms, and another division would give other shares.", "caution": "Some of these results are doubtful; see the notes after them.", "zero_of_the_shifts": "The blank only adds HfO₂ to HfO₂, which should shift nothing, yet its vacuum step lies 0.26 ± 0.05 V from that of the stack with no layer, for an unknown cause. So the zero of these shifts is unsure by about that much, and those from the blank were mostly more negative than the measured ones.", "threshold_shift_of_all_cells_V": {"mean": -0.68, "standard_error": 0.082, "cells": 128, "mean_from_the_stack_with_no_layer": -0.415}, "r2SCAN": {"vacuum_step_hafnia_less_silica_eV": 0.269, "slab_gap_eV": 3.484, "highest_filled_state_shares": {"O": 0.94, "Si": 0.0, "Hf": 0.04, "Dy": 0.01, "Ca": 0.0}, "lowest_empty_state_shares": {"O": 0.42, "Si": 0.0, "Hf": 0.46, "Dy": 0.13, "Ca": 0.0}, "threshold_shift_V": -1.564, "largest_force_left_eV_per_angstrom": 0.079, "dopants": {"Ca": {"effective_coordination_number": 5.15, "oxygen_bond_angstrom": 2.348, "share_of_its_oxygens_on_Si": 0.48, "share_of_its_oxygens_on_Hf": 0.57}, "Dy": {"effective_coordination_number": 4.75, "oxygen_bond_angstrom": 2.227, "share_of_its_oxygens_on_Si": 0.4, "share_of_its_oxygens_on_Hf": 0.7}}, "Si_O_Si_bridges": 41, "oxygens_on_one_Si": 14, "O_O_bonds": 0}, "structure_from_the_learned_potentials": {"cell_angstrom": [10.5, 10.5, 29.0], "elements": "O O Si O O O O Si O O O Si O O O Si O Si Si O O O O O O O Si O Si Si O O O Si O O Si O Si O Si O O O O Si O O Si O Si O O O O Si O O Si O O Si Si O O Si Si O Si Si O O O O Hf O O O O O O O O O Hf Hf O Hf Hf O O Hf O Hf O O O Hf O Hf Hf O O O O O O Hf Hf O O O Hf Hf O O Hf O Hf O O Hf O O O Hf O O O O Hf Hf O Hf O O O Hf O O O O Hf Hf O Dy O O O O O O Ca Dy O Ca Dy O Ca Dy O Ca", "tags": "100010011000011001001011001001101010111110011001111100111000010011110011221211122212221211122112112121212221221112121211222212211112221121112121111111111111111111", "positions_angstrom": [[6.515, 9.288, 9.955], [10.329, 9.98, 5.487], [3.38, 1.358, 6.19], [6.757, 5.049, 8.384], [0.478, 9.186, 10.083], [6.169, 8.656, 5.686], [4.841, 9.188, 7.869], [2.483, 9.951, 13.505], [7.905, 9.906, 17.746], [3.032, 5.545, 5.261], [8.821, 7.913, 5.562], [7.364, 7.682, 6.23], [7.902, 3.769, 6.415], [8.134, 7.398, 10.32], [3.196, 1.929, 10.452], [0.332, 0.782, 6.305], [10.494, 8.426, 7.595], [4.182, 2.06, 9.198], [10.331, 9.633, 8.684], [9.469, 2.91, 8.411], [9.043, 4.561, 10.398], [4.723, 3.605, 9.011], [4.681, 6.216, 9.715], [5.222, 0.795, 9.537], [10.488, 4.592, 6.706], [1.016, 7.548, 5.296], [10.161, 3.595, 9.742], [3.54, 8.05, 5.924], [9.413, 3.357, 6.85], [3.986, 7.183, 10.886], [0.77, 4.958, 12.42], [0.295, 0.471, 7.908], [0.41, 2.791, 10.915], [10.304, 8.426, 5.965], [2.454, 6.818, 11.154], [1.853, 0.997, 5.869], [10.412, 9.553, 11.634], [4.724, 6.894, 12.308], [3.664, 2.016, 12.041], [6.23, 4.158, 16.032], [1.036, 3.373, 12.392], [9.912, 2.078, 5.983], [6.963, 6.157, 5.926], [6.422, 4.642, 10.883], [0.784, 4.706, 9.184], [3.625, 4.202, 6.028], [1.872, 6.428, 7.427], [0.433, 2.47, 13.577], [7.732, 8.528, 9.236], [3.33, 0.684, 12.885], [5.606, 4.894, 9.528], [1.304, 9.702, 12.39], [3.558, 1.579, 7.797], [3.666, 2.724, 5.338], [5.238, 2.257, 12.206], [5.039, 9.652, 9.4], [4.303, 6.122, 15.165], [4.324, 0.111, 5.723], [2.386, 6.914, 5.943], [5.187, 4.408, 6.395], [7.48, 7.823, 7.829], [8.175, 7.474, 11.994], [4.714, 9.126, 6.267], [2.556, 3.998, 7.251], [9.296, 0.176, 11.623], [7.883, 4.515, 11.576], [5.788, 5.7, 15.958], [2.684, 3.238, 12.525], [6.7, 4.818, 6.772], [1.29, 4.928, 7.663], [8.215, 5.894, 12.402], [8.743, 9.758, 8.969], [6.391, 5.774, 23.674], [1.14, 8.528, 21.914], [5.489, 7.826, 14.003], [1.132, 5.8, 21.722], [3.674, 4.147, 17.45], [9.142, 2.819, 15.85], [9.943, 4.806, 20.096], [4.644, 8.53, 21.902], [4.643, 0.555, 21.717], [6.391, 0.524, 23.67], [6.718, 1.537, 16.17], [2.888, 5.775, 23.668], [9.893, 9.648, 22.211], [8.139, 1.811, 23.307], [2.634, 4.321, 20.053], [8.139, 7.06, 23.304], [9.514, 8.587, 18.326], [6.354, 1.815, 18.908], [1.379, 2.184, 16.717], [4.64, 1.812, 23.301], [4.639, 3.278, 21.912], [4.843, 0.777, 19.578], [6.548, 4.566, 20.075], [9.89, 8.212, 23.739], [7.043, 0.592, 13.712], [8.088, 0.603, 19.556], [6.388, 8.215, 23.726], [2.246, 3.086, 18.22], [4.64, 7.065, 23.296], [0.814, 7.569, 14.046], [6.388, 2.965, 23.735], [8.941, 2.064, 18.598], [1.136, 3.276, 21.911], [9.888, 5.771, 23.674], [8.146, 8.525, 21.914], [0.496, 8.707, 15.565], [9.886, 4.394, 22.204], [9.887, 2.963, 23.732], [7.868, 7.418, 18.982], [0.478, 7.598, 19.272], [8.152, 5.529, 19.528], [2.887, 4.396, 22.204], [0.508, 9.686, 17.483], [2.894, 8.214, 23.725], [0.177, 1.584, 15.318], [9.894, 0.522, 23.683], [2.793, 5.878, 16.708], [9.525, 10.334, 15.235], [2.888, 2.964, 23.731], [2.893, 9.647, 22.2], [8.146, 0.549, 21.726], [4.642, 5.8, 21.718], [9.649, 7.548, 16.543], [1.139, 1.811, 23.303], [2.895, 0.523, 23.668], [5.528, 6.41, 17.416], [2.925, 6.717, 18.76], [6.408, 9.875, 20.078], [7.706, 2.929, 17.308], [6.39, 4.396, 22.206], [8.137, 3.271, 21.911], [1.137, 7.062, 23.303], [4.314, 9.65, 18.523], [6.715, 6.496, 14.893], [8.138, 5.799, 21.722], [1.222, 5.792, 19.625], [8.347, 4.806, 17.697], [3.098, 1.583, 19.208], [1.136, 0.553, 21.722], [9.575, 9.827, 20.006], [6.397, 9.647, 22.2], [7.502, 10.408, 15.511], [7.06, 8.313, 12.765], [6.147, 8.496, 17.996], [2.198, 7.848, 16.45], [7.892, 3.135, 12.379], [6.072, 8.994, 15.671], [1.653, 10.41, 14.836], [1.668, 5.249, 15.274], [1.111, 4.89, 17.823], [0.354, 6.463, 10.8], [2.377, 6.315, 13.483], [9.685, 8.117, 12.089], [9.984, 5.222, 16.078], [2.264, 8.813, 18.349], [4.068, 8.765, 10.339], [4.604, 5.232, 19.321], [7.306, 1.038, 11.746], [3.52, 8.715, 13.775], [6.33, 2.76, 14.24]]}, "structure_after_r2SCAN": {"cell_angstrom": [10.5, 10.5, 29.0], "elements": "O O Si O O O O Si O O O Si O O O Si O Si Si O O O O O O O Si O Si Si O O O Si O O Si O Si O Si O O O O Si O O Si O Si O O O O Si O O Si O O Si Si O O Si Si O Si Si O O O O Hf O O O O O O O O O Hf Hf O Hf Hf O O Hf O Hf O O O Hf O Hf Hf O O O O O O Hf Hf O O O Hf Hf O O Hf O Hf O O Hf O O O Hf O O O O Hf Hf O Hf O O O Hf O O O O Hf Hf O Dy O O O O O O Ca Dy O Ca Dy O Ca Dy O Ca", "tags": "100010011000011001001011001001101010111110011001111100111000010011110011221211122212221211122112112121212221221112121211222212211112221121112121111111111111111111", "positions_angstrom": [[6.512, 9.313, 9.921], [10.329, 9.98, 5.487], [3.38, 1.358, 6.19], [6.757, 5.049, 8.384], [0.402, 9.171, 10.099], [6.169, 8.656, 5.686], [4.841, 9.188, 7.869], [2.44, 10.084, 13.438], [7.806, 9.964, 17.543], [3.032, 5.545, 5.261], [8.821, 7.913, 5.562], [7.364, 7.682, 6.23], [7.902, 3.769, 6.415], [8.208, 7.486, 10.298], [3.115, 1.949, 10.407], [0.332, 0.782, 6.305], [10.494, 8.426, 7.595], [4.158, 2.073, 9.204], [10.331, 9.633, 8.684], [9.469, 2.91, 8.411], [8.996, 4.609, 10.353], [4.723, 3.605, 9.011], [4.628, 6.237, 9.627], [5.197, 0.808, 9.548], [10.488, 4.592, 6.706], [1.016, 7.548, 5.296], [10.132, 3.638, 9.735], [3.54, 8.05, 5.924], [9.413, 3.357, 6.85], [3.899, 7.184, 10.8], [0.659, 5.005, 12.355], [0.295, 0.471, 7.908], [0.362, 2.813, 10.895], [10.304, 8.426, 5.965], [2.361, 6.828, 11.002], [1.853, 0.997, 5.869], [10.339, 9.703, 11.617], [4.583, 6.868, 12.237], [3.6, 2.139, 11.984], [6.075, 4.192, 15.913], [0.968, 3.432, 12.353], [9.912, 2.078, 5.983], [6.963, 6.157, 5.926], [6.397, 4.782, 10.879], [0.757, 4.737, 9.174], [3.625, 4.202, 6.028], [1.872, 6.428, 7.427], [0.412, 2.514, 13.54], [7.741, 8.579, 9.206], [3.289, 0.869, 12.916], [5.579, 4.928, 9.51], [1.255, 9.961, 12.295], [3.558, 1.579, 7.797], [3.666, 2.724, 5.338], [5.175, 2.4, 12.051], [5.026, 9.664, 9.399], [4.167, 6.152, 15.035], [4.324, 0.111, 5.723], [2.386, 6.914, 5.943], [5.187, 4.408, 6.395], [7.48, 7.823, 7.829], [8.128, 7.59, 11.976], [4.714, 9.126, 6.267], [2.556, 3.998, 7.251], [9.23, 0.324, 11.47], [7.862, 4.621, 11.556], [5.648, 5.736, 15.825], [2.63, 3.385, 12.425], [6.7, 4.818, 6.772], [1.29, 4.928, 7.663], [8.245, 6.004, 12.355], [8.73, 9.805, 8.874], [6.256, 5.851, 23.5], [1.006, 8.605, 21.739], [5.368, 7.882, 13.901], [0.998, 5.877, 21.548], [3.55, 4.21, 17.313], [9.007, 2.758, 15.743], [9.81, 4.891, 19.916], [4.51, 8.607, 21.728], [4.509, 0.632, 21.543], [6.256, 0.601, 23.495], [6.586, 1.566, 16.014], [2.754, 5.852, 23.494], [9.759, 9.725, 22.037], [8.004, 1.888, 23.132], [2.501, 4.4, 19.89], [8.005, 7.137, 23.13], [9.406, 8.639, 18.122], [6.22, 1.86, 18.701], [1.246, 2.247, 16.633], [4.506, 1.89, 23.126], [4.505, 3.356, 21.737], [4.724, 0.82, 19.402], [6.412, 4.631, 19.893], [9.756, 8.29, 23.564], [6.954, 0.658, 13.55], [7.976, 0.646, 19.409], [6.254, 8.292, 23.552], [2.138, 3.154, 18.117], [4.506, 7.142, 23.121], [0.902, 7.69, 13.788], [6.254, 3.042, 23.561], [8.804, 2.144, 18.504], [1.002, 3.353, 21.737], [9.753, 5.848, 23.5], [8.012, 8.602, 21.739], [0.409, 8.71, 15.363], [9.751, 4.472, 22.03], [9.753, 3.04, 23.557], [7.758, 7.478, 18.774], [0.367, 7.682, 19.08], [8.013, 5.595, 19.354], [2.752, 4.473, 22.03], [0.375, 9.749, 17.257], [2.759, 8.292, 23.551], [0.084, 1.574, 15.245], [9.759, 0.6, 23.509], [2.639, 5.928, 16.58], [9.43, 10.319, 15.016], [2.753, 3.041, 23.557], [2.759, 9.724, 22.026], [8.012, 0.626, 21.552], [4.507, 5.877, 21.544], [9.592, 7.541, 16.352], [1.004, 1.888, 23.129], [2.76, 0.6, 23.494], [5.397, 6.481, 17.264], [2.791, 6.798, 18.611], [6.285, 9.931, 19.896], [7.544, 2.948, 17.204], [6.256, 4.473, 22.031], [8.002, 3.349, 21.737], [1.003, 7.139, 23.128], [4.195, 9.705, 18.35], [6.582, 6.515, 14.754], [8.003, 5.876, 21.548], [1.081, 5.878, 19.474], [8.199, 4.829, 17.538], [2.988, 1.637, 19.06], [1.001, 0.63, 21.548], [9.453, 9.87, 19.812], [6.262, 9.725, 22.026], [7.419, 10.464, 15.362], [6.917, 8.358, 12.651], [6.029, 8.57, 17.818], [2.109, 7.905, 16.287], [7.847, 3.237, 12.346], [6.001, 9.046, 15.523], [1.596, 10.459, 14.779], [1.532, 5.298, 15.13], [0.988, 4.962, 17.676], [0.228, 6.575, 10.822], [2.347, 6.267, 13.343], [9.576, 8.323, 12.166], [9.867, 5.17, 15.963], [2.145, 8.89, 18.164], [4.04, 8.779, 10.309], [4.472, 5.34, 19.182], [7.242, 1.186, 11.624], [3.511, 8.875, 13.636], [6.205, 2.803, 14.145]]}, "notes_on_the_results": {"known_limit": "Where our DFT code holds a lanthanide's 4f shell in the core, it uses pslibrary's PAW files with an added f projector. That projector was set by agreement with VASP, so a repeat in VASP isn't wholly independent. "}, "run_times": ["melt and quench of 2 cells with the learned potential PET-MAD, 64 runs (162 atoms): 2,986 to 5,353 s each on 4 vCPUs (AMD EPYC, Intel Xeon).", "r²SCAN relaxation in our DFT code, 128 runs (162 atoms): 137 to 1,012 s each on 16 vCPUs (AMD EPYC, Intel Xeon).", "HSE06 single point in our DFT code, 4 runs (162 atoms): 480 to 729 s each on 16 vCPUs (AMD EPYC)."]}